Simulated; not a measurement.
{"series": "Core levels after adsorption of pyridine on Si(100)", "what_changes": "how the surface is ended", "about": "These values are gathered from the members' own records, and the series may have further members that aren't given here. A pair of members is compared in the methods that have both. The methods disagree on it if two put it in opposite orders, each by more than any stated margin, and it's otherwise too close to tell if one is within that margin. Signs are counted likewise. A percentage is null where the mean size is within the margin. Agreement between methods doesn't show that they're right.", "quantities": [{"quantity": "N 1s binding energy from the clean face's vacuum level, in eV", "methods_and_checks": ["Plane-wave PAW DFT in VASP 6.6.1, as the difference of total energies with and without a core hole, corrected on a surface for the hole's periodic images. Each functional takes the same structure, which r²SCAN+rVV10 in our DFT code relaxed, mostly from a learned potential's proposal. Each element's binding energies are tied to one measured line, so the functionals' agreement on their size shows little, and it's their changes between members that test them. The runs have a frozen core, and on our test molecules r²SCAN's 2p shifts of Al, Si, P and S were on average 6 to 7% larger than all-electron PySCF's, by up to 0.6 eV, and some metals' were off by as large a share or more. A small shift whose initial- and final-state parts nearly cancel can be off by a larger one. A member with unlike atoms of an element gives the sort that its note names. Unless the quantity names an element, that atom can be of another element from one member to the next, as the one that binds comes first. Outside metals each face has its own zero, its vacuum level, so a change of binding energy between faces includes that of their potentials, and spectra wouldn't show it as it stands. Members can differ in their site and coverage, and their own records have the known errors."], "members": [{"member": "bare Si(100), with buckled dimers (p(2×2))", "note": "1s of N in pyridine, bonded to 2 C, and to Si of the surface; its own record has a doubt. Its energy was slow to settle, probably as electrons drifted into a level that the hole pulls down, so every functional's value may include some or all of that transfer.", "HSE06": 405.58, "PBEsol": 405.34}, {"member": "Si(100)-(2×1), with one F on each dimer atom", "note": "1s of N in pyridine, bonded to 2 C, and to Si of the surface; its own record has a doubt. Its energy was slow to settle, probably as electrons drifted into a level that the hole pulls down, so every functional's value may include some or all of that transfer.", "r²SCAN": 406.68, "HSE06": 406.81, "PBEsol": 406.7}]}, {"quantity": "shift from free pyridine's N bonded to 2 C, in eV", "methods_and_checks": ["Plane-wave PAW DFT in VASP 6.6.1, as the difference of total energies with and without a core hole, corrected on a surface for the hole's periodic images. Each functional takes the same structure, which r²SCAN+rVV10 in our DFT code relaxed, mostly from a learned potential's proposal. Each element's binding energies are tied to one measured line, so the functionals' agreement on their size shows little, and it's their changes between members that test them. The runs have a frozen core, and on our test molecules r²SCAN's 2p shifts of Al, Si, P and S were on average 6 to 7% larger than all-electron PySCF's, by up to 0.6 eV, and some metals' were off by as large a share or more. A small shift whose initial- and final-state parts nearly cancel can be off by a larger one. A member with unlike atoms of an element gives the sort that its note names. Unless the quantity names an element, that atom can be of another element from one member to the next, as the one that binds comes first. Outside metals each face has its own zero, its vacuum level, so a change of binding energy between faces includes that of their potentials, and spectra wouldn't show it as it stands. Members can differ in their site and coverage, and their own records have the known errors."], "members": [{"member": "bare Si(100), with buckled dimers (p(2×2))", "note": "1s of N in pyridine, bonded to 2 C, and to Si of the surface; counted from free pyridine's N bonded to 2 C; its own record has a doubt. Its energy was slow to settle, probably as electrons drifted into a level that the hole pulls down, so every functional's value may include some or all of that transfer.", "HSE06": 0.97, "PBEsol": 0.65}, {"member": "Si(100)-(2×1), with one F on each dimer atom", "note": "1s of N in pyridine, bonded to 2 C, and to Si of the surface; counted from free pyridine's N bonded to 2 C; its own record has a doubt. Its energy was slow to settle, probably as electrons drifted into a level that the hole pulls down, so every functional's value may include some or all of that transfer.", "r²SCAN": 2.1, "HSE06": 2.2, "PBEsol": 2.02}]}, {"quantity": "C 1s binding energy from the clean face's vacuum level, in eV", "methods_and_checks": ["Plane-wave PAW DFT in VASP 6.6.1, as the difference of total energies with and without a core hole, corrected on a surface for the hole's periodic images. Each functional takes the same structure, which r²SCAN+rVV10 in our DFT code relaxed, mostly from a learned potential's proposal. Each element's binding energies are tied to one measured line, so the functionals' agreement on their size shows little, and it's their changes between members that test them. The runs have a frozen core, and on our test molecules r²SCAN's 2p shifts of Al, Si, P and S were on average 6 to 7% larger than all-electron PySCF's, by up to 0.6 eV, and some metals' were off by as large a share or more. A small shift whose initial- and final-state parts nearly cancel can be off by a larger one. A member with unlike atoms of an element gives the sort that its note names. Unless the quantity names an element, that atom can be of another element from one member to the next, as the one that binds comes first. Outside metals each face has its own zero, its vacuum level, so a change of binding energy between faces includes that of their potentials, and spectra wouldn't show it as it stands. Members can differ in their site and coverage, and their own records have the known errors."], "members": [{"member": "bare Si(100), with buckled dimers (p(2×2))", "note": "1s of C in pyridine, bonded to H, N and C; its own record has a doubt. Its energy was slow to settle, probably as electrons drifted into a level that the hole pulls down, so every functional's value may include some or all of that transfer.", "HSE06": 291.09, "PBEsol": 290.79}, {"member": "Si(100)-(2×1), with one F on each dimer atom", "note": "1s of C in pyridine, bonded to H, N and C; its own record has a doubt. Its energy was slow to settle, probably as electrons drifted into a level that the hole pulls down, so every functional's value may include some or all of that transfer.", "HSE06": 292.35, "PBEsol": 292.02}]}, {"quantity": "shift from free pyridine's C bonded to H, N and C, in eV", "methods_and_checks": ["Plane-wave PAW DFT in VASP 6.6.1, as the difference of total energies with and without a core hole, corrected on a surface for the hole's periodic images. Each functional takes the same structure, which r²SCAN+rVV10 in our DFT code relaxed, mostly from a learned potential's proposal. Each element's binding energies are tied to one measured line, so the functionals' agreement on their size shows little, and it's their changes between members that test them. The runs have a frozen core, and on our test molecules r²SCAN's 2p shifts of Al, Si, P and S were on average 6 to 7% larger than all-electron PySCF's, by up to 0.6 eV, and some metals' were off by as large a share or more. A small shift whose initial- and final-state parts nearly cancel can be off by a larger one. A member with unlike atoms of an element gives the sort that its note names. Unless the quantity names an element, that atom can be of another element from one member to the next, as the one that binds comes first. Outside metals each face has its own zero, its vacuum level, so a change of binding energy between faces includes that of their potentials, and spectra wouldn't show it as it stands. Members can differ in their site and coverage, and their own records have the known errors."], "members": [{"member": "bare Si(100), with buckled dimers (p(2×2))", "note": "1s of C in pyridine, bonded to H, N and C; counted from free pyridine's C bonded to H, N and C; its own record has a doubt. Its energy was slow to settle, probably as electrons drifted into a level that the hole pulls down, so every functional's value may include some or all of that transfer.", "HSE06": -0.3, "PBEsol": -0.6}, {"member": "Si(100)-(2×1), with one F on each dimer atom", "note": "1s of C in pyridine, bonded to H, N and C; counted from free pyridine's C bonded to H, N and C; its own record has a doubt. Its energy was slow to settle, probably as electrons drifted into a level that the hole pulls down, so every functional's value may include some or all of that transfer.", "HSE06": 0.95, "PBEsol": 0.63}]}, {"quantity": "shift from free pyridine's C bonded to H and 2 C, in eV", "methods_and_checks": ["Plane-wave PAW DFT in VASP 6.6.1, as the difference of total energies with and without a core hole, corrected on a surface for the hole's periodic images. Each functional takes the same structure, which r²SCAN+rVV10 in our DFT code relaxed, mostly from a learned potential's proposal. Each element's binding energies are tied to one measured line, so the functionals' agreement on their size shows little, and it's their changes between members that test them. The runs have a frozen core, and on our test molecules r²SCAN's 2p shifts of Al, Si, P and S were on average 6 to 7% larger than all-electron PySCF's, by up to 0.6 eV, and some metals' were off by as large a share or more. A small shift whose initial- and final-state parts nearly cancel can be off by a larger one. A member with unlike atoms of an element gives the sort that its note names. Unless the quantity names an element, that atom can be of another element from one member to the next, as the one that binds comes first. Outside metals each face has its own zero, its vacuum level, so a change of binding energy between faces includes that of their potentials, and spectra wouldn't show it as it stands. Members can differ in their site and coverage, and their own records have the known errors."], "members": [{"member": "bare Si(100), with buckled dimers (p(2×2))", "note": "1s of C in pyridine, bonded to H and 2 C; counted from free pyridine's C bonded to H and 2 C (the one at 290.70 eV in r²SCAN, 1.39 and 1.39 Å from its heavy neighbours); its own record has a doubt. Its energy was slow to settle, probably as electrons drifted into a level that the hole pulls down, so every functional's value may include some or all of that transfer. Of its like atoms that share a line, only the one with the hole gives the shift. They differ in the gas, so a step to another member can include a change of atom.", "HSE06": -0.07, "PBEsol": -0.38}, {"member": "Si(100)-(2×1), with one F on each dimer atom", "note": "1s of C in pyridine, bonded to H and 2 C; counted from free pyridine's C bonded to H and 2 C (the one at 290.70 eV in r²SCAN, 1.39 and 1.39 Å from its heavy neighbours); its own record has a doubt. Its energy was slow to settle, probably as electrons drifted into a level that the hole pulls down, so every functional's value may include some or all of that transfer. Of its like atoms that share a line, only the one with the hole gives the shift. They differ in the gas, so a step to another member can include a change of atom.", "HSE06": 1.09, "PBEsol": 0.86}]}, {"quantity": "shift from the substrate's own line, of a surface atom that the species has changed, in eV", "methods_and_checks": ["Plane-wave PAW DFT in VASP 6.6.1, as the difference of total energies with and without a core hole, corrected on a surface for the hole's periodic images. Each functional takes the same structure, which r²SCAN+rVV10 in our DFT code relaxed, mostly from a learned potential's proposal. Each element's binding energies are tied to one measured line, so the functionals' agreement on their size shows little, and it's their changes between members that test them. The runs have a frozen core, and on our test molecules r²SCAN's 2p shifts of Al, Si, P and S were on average 6 to 7% larger than all-electron PySCF's, by up to 0.6 eV, and some metals' were off by as large a share or more. A small shift whose initial- and final-state parts nearly cancel can be off by a larger one. A member with unlike atoms of an element gives the sort that its note names. Unless the quantity names an element, that atom can be of another element from one member to the next, as the one that binds comes first. Outside metals each face has its own zero, its vacuum level, so a change of binding energy between faces includes that of their potentials, and spectra wouldn't show it as it stands. Members can differ in their site and coverage, and their own records have the known errors."], "members": [{"member": "bare Si(100), with buckled dimers (p(2×2))", "note": "2p3/2 of surface Si bonded to 3 Si, and to N of the species", "r²SCAN": 0.7, "HSE06": 0.72, "PBEsol": 0.64}, {"member": "Si(100)-(2×1), with one F on each dimer atom", "note": "2p3/2 of surface Si bonded to F and 3 Si, and to N of the species", "r²SCAN": 1.46, "HSE06": 1.48, "PBEsol": 1.31}], "agreement": {"margin": 0.1, "all methods": {"on_each_member's_sign": {"agree": 2, "disagree": 0}, "on_each_pair's_order": {"disagree": 0}}, "HSE06 against r²SCAN": {"on_each_member's_sign": {"agree": 2, "disagree": 0}, "on_each_pair's_order": {"disagree": 0}, "mean_difference": 0.02, "mean_absolute_difference_as_percent_of_the_mean_size": 1.9, "mean_absolute_difference_in_changes_between_members_as_percent_of_their_mean_size": 0.0}, "PBEsol against r²SCAN": {"on_each_member's_sign": {"agree": 2, "disagree": 0}, "on_each_pair's_order": {"disagree": 0}, "mean_difference": -0.105, "mean_absolute_difference_as_percent_of_the_mean_size": 9.7, "mean_absolute_difference_in_changes_between_members_as_percent_of_their_mean_size": 11.8}}}]}